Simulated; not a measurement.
{"series": "surface segregation, as the face changes (dopant: In; its sublattice: cation sites; crystal: AlN; cover: none)", "what_changes": "the face", "about": "These values are gathered from the members' own records, and the series may have further members that aren't given here. A pair of members is compared in the methods that have both. The methods disagree on it if two put it in opposite orders, each by more than any stated margin, and it's otherwise too close to tell if one is within that margin. Signs are counted likewise. A percentage is null where the mean size is within the margin. Agreement between methods doesn't show that they're right.", "quantities": [{"quantity": "the segregation energy from a deep layer to the lowest site in the outermost layer of the atoms that it replaces, with any cover left in place, in eV", "methods_and_checks": ["Plane-wave PAW DFT on slabs in the DFT code, with no zero-point terms. The structures were relaxed with r²SCAN+rVV10, and any other method is a single point on those. This sort of step missed our check against measurements. Against 6 measured segregation enthalpies on Si(001) and Ge(001), r²SCAN+rVV10 was off by 0.29 eV on average (53% of their mean size), and too low in 4. On the same structures the error was 0.30 eV (53%) in HSE06-D3(BJ), 0.26 eV (47%) in rev-vdW-DF2, 0.28 eV (51%) in RPBE. Of 9 differences over 0.3 eV between those cases, r²SCAN+rVV10 had the right sign in 8, and was off by 0.39 eV (72%) on average. The references are all one laboratory's, from growth that may not have reached equilibrium, and no compound was checked. RPBE has no dispersion term, so can put a state that dispersion binds, as it does a large adsorbed molecule, far too high. The methods' agreement is therefore also counted without it. "], "members": [{"member": "(000-1)-2×2 with metal adatoms", "r²SCAN+rVV10": -1.48, "HSE06-D3(BJ)": -1.26, "rev-vdW-DF2": -1.7, "RPBE": -1.8}, {"member": "(10-10)", "r²SCAN+rVV10": -0.73, "HSE06-D3(BJ)": -0.69, "rev-vdW-DF2": -0.81, "RPBE": -0.88, "ωB97M-V": -0.61}], "agreement": {"margin": 0.03, "all methods but RPBE": {"on_each_member's_sign": {"agree": 2, "disagree": 0}, "on_each_pair's_order": {"agree": 1, "disagree": 0}}, "all methods": {"on_each_member's_sign": {"agree": 2, "disagree": 0}, "on_each_pair's_order": {"agree": 1, "disagree": 0}}, "HSE06-D3(BJ) against r²SCAN+rVV10": {"on_each_member's_sign": {"agree": 2, "disagree": 0}, "on_each_pair's_order": {"agree": 1, "disagree": 0}, "mean_difference": 0.13, "mean_absolute_difference_as_percent_of_the_mean_size": 11.8, "mean_absolute_difference_in_changes_between_members_as_percent_of_their_mean_size": 24.0}, "rev-vdW-DF2 against r²SCAN+rVV10": {"on_each_member's_sign": {"agree": 2, "disagree": 0}, "on_each_pair's_order": {"agree": 1, "disagree": 0}, "mean_difference": -0.15, "mean_absolute_difference_as_percent_of_the_mean_size": 13.6, "mean_absolute_difference_in_changes_between_members_as_percent_of_their_mean_size": 18.7}, "RPBE against r²SCAN+rVV10": {"on_each_member's_sign": {"agree": 2, "disagree": 0}, "on_each_pair's_order": {"agree": 1, "disagree": 0}, "mean_difference": -0.235, "mean_absolute_difference_as_percent_of_the_mean_size": 21.3, "mean_absolute_difference_in_changes_between_members_as_percent_of_their_mean_size": 22.7}}}, {"quantity": "the segregation energy from a deep layer to the lowest site in the second outermost layer of the atoms that it replaces, with any cover left in place, in eV", "methods_and_checks": ["Plane-wave PAW DFT on slabs in the DFT code, with no zero-point terms. The structures were relaxed with r²SCAN+rVV10, and any other method is a single point on those. This sort of step missed our check against measurements. Against 6 measured segregation enthalpies on Si(001) and Ge(001), r²SCAN+rVV10 was off by 0.29 eV on average (53% of their mean size), and too low in 4. On the same structures the error was 0.30 eV (53%) in HSE06-D3(BJ), 0.26 eV (47%) in rev-vdW-DF2, 0.28 eV (51%) in RPBE. Of 9 differences over 0.3 eV between those cases, r²SCAN+rVV10 had the right sign in 8, and was off by 0.39 eV (72%) on average. The references are all one laboratory's, from growth that may not have reached equilibrium, and no compound was checked. RPBE has no dispersion term, so can put a state that dispersion binds, as it does a large adsorbed molecule, far too high. The methods' agreement is therefore also counted without it. "], "members": [{"member": "(000-1)-2×2 with metal adatoms", "r²SCAN+rVV10": -1.28, "HSE06-D3(BJ)": -1.31, "rev-vdW-DF2": -1.2, "RPBE": -1.22, "ωB97M-V": -1.3}, {"member": "(10-10)", "r²SCAN+rVV10": 0.06, "HSE06-D3(BJ)": 0.06, "rev-vdW-DF2": 0.04, "RPBE": -0.03, "ωB97M-V": 0.08}], "agreement": {"margin": 0.03, "all methods but RPBE": {"on_each_member's_sign": {"agree": 2, "disagree": 0}, "on_each_pair's_order": {"agree": 1, "disagree": 0}}, "all methods": {"on_each_member's_sign": {"agree": 1, "disagree": 0, "too_close_to_tell": 1}, "on_each_pair's_order": {"agree": 1, "disagree": 0}}, "HSE06-D3(BJ) against r²SCAN+rVV10": {"on_each_member's_sign": {"agree": 2, "disagree": 0}, "on_each_pair's_order": {"agree": 1, "disagree": 0}, "mean_difference": -0.015, "mean_absolute_difference_as_percent_of_the_mean_size": 2.2, "mean_absolute_difference_in_changes_between_members_as_percent_of_their_mean_size": 2.2}, "rev-vdW-DF2 against r²SCAN+rVV10": {"on_each_member's_sign": {"agree": 2, "disagree": 0}, "on_each_pair's_order": {"agree": 1, "disagree": 0}, "mean_difference": 0.03, "mean_absolute_difference_as_percent_of_the_mean_size": 7.5, "mean_absolute_difference_in_changes_between_members_as_percent_of_their_mean_size": 7.5}, "ωB97M-V against r²SCAN+rVV10": {"on_each_member's_sign": {"agree": 2, "disagree": 0}, "on_each_pair's_order": {"agree": 1, "disagree": 0}, "mean_difference": 0.0, "mean_absolute_difference_as_percent_of_the_mean_size": 3.0, "mean_absolute_difference_in_changes_between_members_as_percent_of_their_mean_size": 3.0}, "RPBE against r²SCAN+rVV10": {"on_each_member's_sign": {"agree": 1, "disagree": 0, "too_close_to_tell": 1}, "on_each_pair's_order": {"agree": 1, "disagree": 0}, "mean_difference": -0.015, "mean_absolute_difference_as_percent_of_the_mean_size": 11.2, "mean_absolute_difference_in_changes_between_members_as_percent_of_their_mean_size": 11.2}}}]}